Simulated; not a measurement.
{"formula": "CaInF5", "space_group": "C2/c", "property": "point defect", "of": {"defect": "Li on Ca's site"}, "method": {"name": "HSE06 supercell at one k-point, with the atoms held where r²SCAN left them after a search in PBEsol, and corrected for its size", "program": "VASP 6.6.1, with our DFT code for the band gap and the permittivities, and pydefect 0.10.1 for the correction", "known_error": "Only two deep acceptors' levels were checked, which were 0.06 and 0.13 eV deeper than measured; it binds localised holes less deeply than our study in r²SCAN, by up to 2 eV in the widest gaps."}, "notes": ["Charges from +3 to −1 were calculated, in a supercell of 70 atoms whose images lie 10.4 Å apart. There, at one mean-value k-point, away from Γ, VASP relaxed 17 defect structures with PBEsol, and then, with r²SCAN, the best at each charge that the defect held. A relaxation stops, often at its first step in the second functional, once it is predicted to gain under 4 meV more in the first or 8 meV in the second, and that gain is counted. One that runs out of steps may have up to 50 meV left. The size correction (after Kumagai and Oba) uses a static permittivity of 4.7 to 9.2 by axis.", "Only the nearest neighbours are listed, so longer bonds may be left out.", "The remaining notes are on the crystal's structure and ground state.", "The gap of a halide in r²SCAN is typically 25 to 35% too narrow, by our tests."], "caution": "Some of these results are doubtful; see the notes after them.", "structure": {"cell": {"a": 9.325, "b": 6.735, "c": 7.945, "beta": 115.2}, "sites": [["Ca", "4e", 0, 0.4613, 0.25], ["In", "4a", 0, 0, 0], ["F", "4e", 0, 0.1044, 0.25], ["F", "8f", 0.0122, 0.3052, 0.9661], ["F", "8f", 0.2397, 0.025, 0.6255]], "relaxed_in": "r²SCAN", "starting_structure": "a calculated one, made by putting other elements into a structure from the Materials Project or the Crystallography Open Database and relaxing it with the learned potential PET-OMat"}, "values": {"host_band_gap_eV": 7.37, "stable_charges": [0, -1], "further_charges_may_be_stable": true, "transition_levels": [{"charges": "0/-1", "above_valence_band_eV": 1.17, "below_conduction_band_eV": 6.2}]}, "ground_state": {"method": "r²SCAN", "program": "our DFT code", "energy_above_hull_meV_per_atom": 32, "magnetic_order": "none"}, "notes_on_the_results": {"notes": ["VASP then ran HSE06 on two of the defect's structures and on the perfect cell, with the atoms held. Those are the states that were stable in r²SCAN or might become so, and the hybrid hasn't tested any other charge. The valence-band top is the perfect cell's highest level, moved by r²SCAN's step from its k-point to the true top, and the gap of 7.4 eV is HSE06's by our DFT code.", "As the Fermi level rises through the gap, the defect's charge goes from 0 to −1. (0/−1) lies 1.17 eV above the valence-band top and 6.20 eV below the conduction-band bottom. No positive state was found to be stable in the gap (but no starting structure put a second hole into the first one's distortion).", "Counting from the valence-band top, the study from r²SCAN's energies, in the same gap, has (0/−1) at 2.99 eV. That study's energy at a charge of 0 isn't plain r²SCAN's, whose self-interaction tends to spread a carrier. The trapped hole's energy is taken from its orbital, as calculated in the same structure without that carrier.", "At a charge of −1, it has 4 F at 2.02 to 2.05 Å, where Ca had 7 F at 2.20 to 2.53 Å (of which 3 F are now 2.72 to 3.37 Å away), and lies 0.5 Å off the site. At a charge of 0, with one unpaired electron and 91% of the atoms' spin on one F, it has 3 F at 1.78 to 1.90 Å, where Ca had 7 F at 2.20 to 2.53 Å (of which 4 F are now 2.52 to 3.41 Å away), and lies 0.8 Å off the site.", "With self-interaction taken out, the study in r²SCAN traps a hole 2.99 eV from the valence-band top, at a charge of 0. Methods can differ by half an eV or more on such a carrier, even on one structure.", "HSE06 often makes so wide a gap too narrow, by a few tenths of an eV or, in the widest, by over 2 eV, so levels may lie further from one edge or both than is given, and one just inside the true gap may be missed.", "Another form of this crystal is 1 meV per atom lower, so this one may be unstable to a distortion that this supercell can't hold."]}, "run_times": {"this_property": ["Our DFT code, r²SCAN single point (14 atoms, 48 k-points): 11 s on 4 vCPUs (Intel Xeon).", "Our DFT code, HSE06 single point with band energies (14 atoms, 30 k-points, bands at 2 k-points): 34 s on 16 vCPUs (AMD EPYC).", "Our DFT code, r²SCAN single point with band energies (14 atoms, 98 k-points, bands at 4 k-points): 17 s on 4 vCPUs (Intel Xeon).", "Our DFT code, r²SCAN DFPT Γ-point phonons, permittivity and Born charges with their ground state (14 atoms, 48 k-points, further k-points of its own for the field's response): 26 s on 16 vCPUs (AMD EPYC).", "pydefect, finite-size charge corrections, 29 runs: 2 to 3 s each on 4 vCPUs, summing to 62 s.", "Its runs, timed or not, include those on the perfect crystal, and the semilocal search for the defect's structures."]}}